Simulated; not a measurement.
{"formula": "SrCaAuSi3", "space_group": "Fmmm", "property": "orbital make-up of the electronic states", "method": {"name": "r²SCAN, with Löwdin's projections of the states", "program": "our DFT code", "known_error": "In our tests on 61 crystals, our DFT code and VASP agreed within 0.05 eV on a centre and 1 point on a share nine times in ten, but another choice of orbitals often changes a share by 10 to 60% of itself, and typically moves a centre by 0.1 eV, or by 0.3 for an early metal's d and 0.7 for a metal's p."}, "notes": ["Our DFT code projects the states on free atoms' orbitals, made orthogonal by Löwdin's method, and our own script averages over energy, so counts and shares are approximate.", "A shell's centre is the mean energy of the middle 80% of its filled states, over all its element's atoms, and its marks are the means around their 10% and 90% points. Its count includes its share of the bonds, so a formally empty shell has one too.", "Energies are from the Fermi level, and states are counted down to −12 eV, or −17 for Si 3p. A shell may have gaps between its marks, so its centre is a mean and needn't be a level. Weight in a distant band can pull a mark far out, and the centre too.", "Densities of states are of both spins, and are converged to about 5%, except beside narrow peaks and in dips. Those at the Fermi level are averaged over about 0.1 eV, so beside a steep edge they take in its tail.", "The rest of the states lies in shells that aren't named, such as most elements' outer s, or in no orbital, as between the atoms. Most metals' empty p shells aren't projected on, so their neighbours' counts and shares take in part of that weight.", "The empty d shells of Sr and Ca are projected on for the shares, and not for the counts.", "The d shells of Sr and Ca are wide enough to take in part of the neighbours' states, so their weight at the Fermi level can be too high.", "These states are calculated without spin–orbit coupling, which would split Au 5d."], "structure": {"cell": {"a": 8.293, "b": 9.061, "c": 14.347}, "sites": [["Sr", "8h", 0, 0.2491, 0], ["Ca", "8f", 0.25, 0.25, 0.25], ["Au", "8i", 0, 0, 0.3318], ["Si", "8i", 0, 0, 0.1642], ["Si", "16n", 0.2459, 0, 0.0827]], "relaxed_in": "r²SCAN", "starting_structure": "a calculated one from the Open Quantum Materials Database"}, "values": {"filled_shells": {"Au 5d": {"electrons_per_atom": 9.7, "centre_eV": -5.53, "lower_mark_eV": -6.7, "upper_mark_eV": -4.2}, "Si 3p": {"electrons_per_atom": 3.5, "centre_eV": -3.14, "lower_mark_eV": -7.2, "upper_mark_eV": -0.8}}, "states_at_the_fermi_level_per_eV_per_atom": 0.12, "mean_states_per_eV_per_atom_in_ranges_from_the_fermi_level": {"−1.5 to 0 eV": 0.34, "−0.3 to 0 eV": 0.22, "0 to 0.3 eV": 0.11, "0 to 1.5 eV": 0.28}, "shares_at_the_fermi_level_percent": {"Si 3p": 45, "Ca 3d": 21, "Sr 4d": 19, "Au 5d": 3, "the rest": 11}, "states_at_the_fermi_level_per_eV_per_atom_of_its_element": {"Sr 4d": 0.14, "Ca 3d": 0.15, "Au 5d": 0.024, "Si 3p": 0.11}}, "ground_state": {"method": "r²SCAN", "program": "our DFT code", "energy_above_hull_meV_per_atom": 7, "magnetic_order": "none"}, "notes_on_the_results": {"notes": ["Within 1.5 eV of the Fermi level the density of states, per eV and atom and averaged over about 0.1 eV, is highest (0.52) at −1.05 eV. Within 1.5 eV of the Fermi level it is lowest (0.10) at +0.10 eV."]}, "run_times": {"this_property": ["Our DFT code, r²SCAN single point with density of states, 2 runs (12 atoms, 7×7×7 k-mesh, 12×12×12 k-mesh for the density of states): 31 to 32 s each on 16 vCPUs (AMD EPYC).", "Of these, the runs added for the analysis of the shells (methods run: r²SCAN) used 8.3 vCPU-minutes.", "Of these, the runs added for the analysis of the Fermi level (methods run: r²SCAN) used 8.5 vCPU-minutes.", "A calculation may also rest on runs that weren't added for it."]}}